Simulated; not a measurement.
{"formula": "Rb2BiCu3F12", "space_group": "C2/m", "property": "magnetic ground state among collinear orders", "method": {"name": "r²SCAN+U (U = 3 eV on Cu)", "program": "dft", "known_error": "It can choose the wrong order, or give one to a crystal that really has none, and on three antiferromagnets of divalent Cu in our tests, r²SCAN with a U made the strongest coupling 1.3 to 1.9 times the measured one. Its competing phases and elements may have used any of our builds. Put on one zero, their energies agreed within 0.13 meV per atom in nine of ten, but about one magnetic run in fifty ended in another state."}, "notes": ["The moments are spins alone, and a site's is that within a sphere whose radius is about 0.4 of its atom's shortest bond.", "A label such as Cu1 counts that element's sites, in the structure's order.", "The values with spin–orbit coupling rest on a further run, with no atom moved and the spins started along c. All the others leave it out.", "In our tests on five chlorides and bromides, the gap in r²SCAN with a U was up to 1.5 eV too narrow. We have tested no fluoride, whose gap may be several eV too narrow.", "Where Cu is beyond divalent, the gap and the moments can be false: r²SCAN with a U gave both to LaCuO₃, whose films are paramagnetic metals (Wang et al., arXiv:2504.07369, 2025).", "With a U, an order of the d orbitals can distort a crystal far more than it really does."], "caution": "Some of these results are doubtful; see the notes after them.", "structure": {"cell": {"a": 13.671, "b": 6.672, "c": 6.807, "beta": 119.27}, "sites": [["Rb", "4i", 0.3305, 0, 0.553], ["Bi", "2a", 0, 0, 0], ["Cu", "2c", 0, 0, 0.5], ["Cu", "4e", 0.25, 0.25, 0], ["F", "4i", 0.1559, 0, 0.7045], ["F", "4i", 0.3241, 0, 0.131], ["F", "8j", 0.018, 0.1902, 0.3148], ["F", "8j", 0.1576, 0.209, 0.1352]], "relaxed_in": "r²SCAN+U (U = 3 eV on Cu)", "starting_structure": "a calculated one from the Alexandria database"}, "values": {"magnetic_order": "antiferromagnetic", "kind_of_order_is_decided_in_this_method": true, "net_moment_μB_per_formula_unit": 0.0, "site_moments_μB": {"Cu1": [1.21, -1.21], "Cu2": [0.8, -0.8], "F3": [0.12, -0.12], "F2": [0.1, -0.1], "F4": [0.04, -0.04], "F1": [0.14, -0.14]}, "with_spin_orbit": {"sizes_of_spin_moments_μB": {"Cu": {"from": 0.8, "to": 1.21}}}, "without_it_on_the_same_k_points": {"sizes_of_spin_moments_μB": {"Cu": {"from": 0.8, "to": 1.21}}}, "list_of_orders": [{"order": "the ground state's order (spins opposed in none of the Cu2–Cu2 pairs at 3.34 Å, none of the Cu1–Cu2 pairs at 6.08 Å, all at 6.12 Å and all of the Cu2–Cu2 pairs at 6.84 Å)", "energy_meV_per_magnetic_atom": -1.5}, {"order": "spins opposed in half of the Cu2–Cu2 pairs at 3.34 Å, 3/4 of the Cu1–Cu2 pairs at 6.08 Å, 3/4 at 6.12 Å and half of the Cu2–Cu2 pairs at 6.84 Å", "energy_meV_per_magnetic_atom": -1.0}, {"order": "spins opposed in all of the Cu2–Cu2 pairs at 3.34 Å, half of the Cu1–Cu2 pairs at 6.08 Å, half at 6.12 Å and none of the Cu2–Cu2 pairs at 6.84 Å", "energy_meV_per_magnetic_atom": -0.8}, {"order": "parallel spins", "energy_meV_per_magnetic_atom": 0}]}, "ground_state": {"method": "r²SCAN+U", "program": "dft", "energy_above_hull_meV_per_atom": 30}, "notes_on_the_results": {"notes": ["By their coarse meshes of k-points, the list's energies can be several meV off.", "The crystal's relaxation began in space group R-3m with 18 atoms in the primitive cell, and didn't keep that symmetry.", "Spins are parallel out to 6.08 Å, and opposed in all of the Cu1–Cu2 pairs at 6.12 Å and in none of the Cu1–Cu1 pairs at 6.67 Å.", "This is the lowest state found from 18 collinear starts. The list's distances and energies, per Cu, are from rougher runs with fewer k-points, on the structure relaxed from parallel spins. With the full k-points, and relaxed only where that promised a gain, this state lies 1.5 meV per Cu below parallel spins. Relaxing this order promised next to no gain, so its structure is the one to which the parallel start relaxed. The list leaves out further states, from −0.7 up.", "The electrons with a U may settle in several states, and this is the lowest that a search found in this cell. The orbitals with a U have less symmetry than the starting structure, and the atoms were free to follow."]}}